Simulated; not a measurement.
{"formula": "AgBSe2", "space_group": "Cc", "property": "elastic stiffness", "method": {"name": "r²SCAN, from the stresses under strains of about 1% with the atoms relaxed, at 0 K", "program": "dft", "known_error": "In our tests of r²SCAN on semiconductors and insulators without moments, the bulk modulus was typically 6% from the measured one (167 crystals), and the shear modulus 4%, mostly too high (57)."}, "notes": ["The constants are the independent ones, in Voigt's notation, with x along a and y in the plane of a and b.", "The first three moduli are a polycrystal's, as Hill's means of Reuss's and Voigt's bounds, and they give the sound speeds and the Debye temperature. The hydrostatic bulk modulus is a single crystal's, in the limit of zero pressure. The minimum conductivity is Cahill's estimate of what vibrations alone would carry in the same solid fully disordered, at high temperature, and isn't the crystal's.", "An elastically stable crystal can still have unstable vibrations.", "The remaining notes are on the crystal's structure and ground state.", "r²SCAN puts Cu's and Ag's filled d levels too high, so such a compound's gap is typically 0.6 to 1.1 eV too narrow, and can close."], "caution": "Some of these results are doubtful; see the notes after them.", "values": {"bulk_modulus_GPa": 26.1, "shear_modulus_GPa": 11.4, "young_modulus_GPa": 29.8, "poisson_ratio": 0.31, "elastically_stable": true, "elastic_constants_GPa": {"C11": 31.6, "C12": 14.9, "C13": 32.4, "C22": 55.5, "C23": 36.7, "C33": 88.3, "C44": 33.5, "C55": 13.8, "C66": 8.2, "C15": -12.7, "C25": -7.0, "C35": -29.2, "C46": -12.4}, "density_g_per_cm3": 4.93, "hydrostatic_bulk_modulus_GPa": 14.1, "bulk_modulus_bounds_GPa": [14.1, 38.2], "shear_modulus_bounds_GPa": [5.6, 17.2], "universal_anisotropy_index": 12, "bulk_over_shear_modulus": 2.29, "young_moduli_along_x_y_z_GPa": [18.3, 33.1, 17.1], "linear_compressibilities_along_x_y_z_per_TPa": [42.1, 0.31, 28.7], "longitudinal_sound_speed_km_per_s": 2.89, "transverse_sound_speed_km_per_s": 1.52, "mean_sound_speed_km_per_s": 1.7, "debye_temperature_K": 177, "minimum_lattice_thermal_conductivity_W_per_m_K": 0.4}, "structure": {"cell": {"a": 4.51, "b": 14.973, "c": 5.925, "beta": 111.3}, "sites": [["Ag", "4a", 0, 0.2028, 0], ["B", "4a", 0.1437, 0.4467, 0.8768], ["Se", "4a", 0.1221, 0.3292, 0.74], ["Se", "4a", 0.1384, 0.4398, 0.2107]], "relaxed_in": "r²SCAN", "starting_structure": "a calculated one from the Alexandria database"}, "ground_state": {"method": "r²SCAN", "program": "dft", "energy_above_hull_meV_per_atom": 73, "magnetic_order": "none"}, "notes_on_the_results": {"notes": ["The crystal is so anisotropic that its polycrystal's moduli are only a rough guide.", "The remaining notes are on the crystal's structure and ground state.", "Another structure of this formula, one built by analogy with a form of CuBSe₂, in space group I-42d, lies 19 meV per atom below the crystal."]}, "run_times": {"this_property": ["r²SCAN relaxation in a fixed cell for the elastic constants, 9 runs (8 atoms, 120 k-points): from 11 s (5 steps) to 20 s (6 steps) on 16 vCPUs (AMD EPYC), summing to 2.3 min."]}}